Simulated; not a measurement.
{"formula": "PaVO5", "space_group": "C2/c", "property": "refractive index and optical absorption", "method": {"name": "r²SCAN by independent particles, moved to HSE06's gap, without excitons, local fields, phonons or spin–orbit coupling", "program": "dft", "known_error": "In our tests on 54 crystals with direct gaps over 1.2 eV, it missed the refractive index measured below the gap by 3% on average, while Abbe numbers were about a quarter too high, and absorption near the edge was often only half the measured."}, "notes": ["If p, d or f levels of Pa form a band edge, spin–orbit coupling mixes them, which can brighten a weak or forbidden transition, though not one that parity forbids, and can shrink the spread between polarisations. r²SCAN misplaces the f levels of Pa, so the transitions from or to them are unreliable.", "The onsets share the error of HSE06's gap. In our three tests on gaps that end in an empty f level, HSE06 without spin–orbit coupling lay 0 to 1.1 eV above the measured optical gap.", "Coordinates of k are in the reciprocal axes of the conventional cell.", "The remaining notes are on the crystal's structure and ground state.", "Few compounds of Pa have been made, so a missing competing phase is likelier than usual.", "Where empty 5f levels set the gap, that in r²SCAN can be far narrower than a hybrid functional's, and we haven't tested it against measurement.", "With spin–orbit coupling a gap in r²SCAN is usually too narrow, so it needn't be nearer the real one than the gap without."], "caution": "Some of these results are doubtful; see the notes after them.", "structure": {"cell": {"a": 8.331, "b": 8.131, "c": 8.102, "beta": 119.58}, "sites": [["Pa", "4a", 0, 0, 0], ["V", "4e", 0, 0.3841, 0.25], ["O", "4e", 0, 0.9343, 0.25], ["O", "8f", -0.0077, 0.2612, 0.0749], ["O", "8f", 0.1951, 0.5015, 0.343]], "relaxed_in": "r²SCAN", "starting_structure": "a calculated one from the Alexandria database"}, "values": {"refractive_index_at_long_wavelengths": 2.0, "electronic_permittivity": 3.99, "refractive_index_at_589_nm": 2.06, "refractive_index_at_589_nm_by_polarisation": {"along b": 2.01, "perpendicular to the bc plane": 2.08, "along c": 2.1}, "birefringence_at_long_wavelengths": 0.085, "birefringence_at_589_nm": 0.091, "abbe_number": 22, "onset_of_direct_absorption_at_1_per_μm_eV": 4.59, "onset_above_band_gap_eV": 0.16, "onset_of_direct_absorption_at_10_per_μm_eV": 4.84, "direct_absorption_at_589_nm_per_μm": 0, "efficiency_of_an_ideal_solar_cell_0.5_μm_thick_by_direct_absorption_percent": 0.0}, "ground_state": {"method": "r²SCAN", "program": "dft", "energy_above_hull_meV_per_atom": 0, "magnetic_order": "none"}, "notes_on_the_results": {"notes": ["Every transition is moved up by 1.25 eV, which makes the least direct gap 4.47 eV, as in HSE06. The band gap in HSE06 is 4.43 eV, and without phonons nothing is absorbed between the two.", "The transition across r²SCAN's least direct gap, at the zone-boundary point k = (0, 1, 0), is forbidden or nearly so: its Kane energy 2|p|²/m is under 0.01 eV. The first transition at that point whose mean Kane energy is 1 eV or more lies 2.93 eV higher.", "Some polarisation reaches 1 per μm at 4.49 eV, and at 4.67 eV all of them do, a spread of 0.18 eV. The first polarisation lies at 14° from a and the last at 9° from c, 83° apart.", "Up to 11 eV, the mean ε₂, smoothed by 0.1 eV, has peaks of 6.2 at 5.5 eV and 5.6 at 7.8 eV.", "Spin–orbit coupling, which is left out, narrows the least direct gap by 0.14 eV, and may move the onsets by as much."]}, "run_times": {"this_property": ["HSE06 single point with band energies (14 atoms, 32 k-points, bands at 2 k-points): 56 s on 16 vCPUs (AMD EPYC).", "r²SCAN single point with independent-particle optics (14 atoms, 64 k-points, 139 bands, k·p interpolation between the k-points): 4.1 min on 4 vCPUs (Intel Xeon).", "r²SCAN single point with independent-particle optics (14 atoms, 64 k-points, 1 k-point for the optics, 59 empty bands): 38 s on 4 vCPUs (Intel Xeon).", "Together these used 34 vCPU-minutes."]}}